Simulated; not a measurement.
{"formula": "RaLa2ZnO5", "space_group": "I4/mcm", "property": "orbital make-up of the electronic states", "method": {"name": "r²SCAN, with Löwdin's projections of the states", "program": "our DFT code", "known_error": "In our tests on 61 crystals, our DFT code and VASP agreed within 0.05 eV on a centre and 1 point on a share nine times in ten, but another choice of orbitals often changes a share by 10 to 60% of itself, and typically moves a centre by 0.1 eV, or by 0.3 for an early metal's d and 0.7 for a metal's p."}, "notes": ["Our DFT code projects the states on free atoms' orbitals, made orthogonal by Löwdin's method, and our own script averages over energy, so counts and shares are approximate.", "A shell's centre is the mean energy of the middle 80% of its filled states, over all its element's atoms, and its marks are the means around their 10% and 90% points. Its count includes its share of the bonds, so a formally empty shell has one too.", "What a shell has below the lowest energy that is counted, as in the 2s bands of N, O and F, is left out, so its count can be short.", "In our tests against measurement (in arXiv:1505.05245 and arXiv:2007.11150), r²SCAN put the d states of Zn and Cd 1.6 to 3.2 eV too high.", "Energies are from the valence-band top, and states are counted down to −12 eV, or −17 for Zn 3d. A shell may have gaps between its marks, so its centre is a mean and needn't be a level. Weight in a distant band can pull a mark far out, and the centre too.", "The shares of the highest filled and the lowest empty state are means over any states that are degenerate with them. Those within 0.3 eV can differ, since a flatter band nearby can outweigh that state.", "The rest of the states lies in shells that aren't named, such as most elements' outer s, or in no orbital, as between the atoms. Most metals' empty p shells aren't projected on, so their neighbours' counts and shares take in part of that weight.", "The empty d shell of Ra is projected on for the shares, and not for the counts.", "The d shells of Ra and La are wide enough to take in part of the neighbours' states, so their weight in the filled states can be too high.", "The f shell of La is empty in the free atom, so its count is mixed in from other states, and its weight in the filled states depends much on the projection.", "r²SCAN puts the empty f levels of La too low, so their share of the lowest empty states can be too high.", "The values leave out spin–orbit coupling.", "The remaining notes are on the crystal's structure and ground state.", "Nearly all the compounds of Ra from which the hull is built are copies of like elements' compounds, so a missing competing phase is likelier than usual.", "The gap in r²SCAN is typically 20 to 30% too narrow, by our tests."], "structure": {"cell": {"a": 6.946, "c": 11.699}, "sites": [["Ra", "4a", 0, 0, 0.25], ["La", "8h", 0.1755, 0.6755, 0], ["Zn", "4b", 0, 0.5, 0.25], ["O", "4c", 0, 0, 0], ["O", "16l", 0.1428, 0.6428, 0.3677]], "relaxed_in": "r²SCAN", "starting_structure": "a guess, made by putting other elements into another crystal's structure, with its cell estimated from like compounds, by learned potentials and a fit to DFT's volumes"}, "values": {"filled_shells": {"La 5d": {"electrons_per_atom": 1.2, "centre_eV": -2.21, "lower_mark_eV": -4.6, "upper_mark_eV": -1.0}, "La 4f": {"electrons_per_atom": 0.2, "centre_eV": -1.34, "lower_mark_eV": -3.1, "upper_mark_eV": -0.4}, "Zn 3d": {"electrons_per_atom": 9.9, "centre_eV": -4.96, "lower_mark_eV": -5.2, "upper_mark_eV": -2.7}, "O 2p": {"electrons_per_atom": 5.0, "centre_eV": -1.62, "lower_mark_eV": -3.7, "upper_mark_eV": -0.5}}, "shares_within_0.3_eV_of_the_valence_band_top_percent": {"O 2p": 86, "Zn 3d": 7, "La 4f": 2, "La 5d": 1, "the rest": 4}, "shares_within_0.3_eV_of_the_conduction_band_bottom_percent": {"La 5d": 60, "La 4f": 20, "Ra 6d": 10, "O 2p": 4, "the rest": 6}, "shares_of_the_highest_filled_state_percent": {"O 2p": 88, "Zn 3d": 6, "La 4f": 2, "the rest": 3}, "shares_of_the_lowest_empty_state_percent": {"La 5d": 63, "La 4f": 15, "Ra 6d": 11, "O 2p": 3, "the rest": 7}}, "ground_state": {"method": "r²SCAN", "program": "our DFT code", "energy_above_hull_meV_per_atom": 0, "magnetic_order": "none"}, "run_times": {"this_property": ["Our DFT code, r²SCAN single point with density of states, 2 runs (18 atoms, 5×5×5 k-mesh, 10×10×10 k-mesh for the density of states): 27 to 33 s each on 16 vCPUs (Intel Xeon).", "Of these, the runs added for the analysis of the shells (methods run: r²SCAN) used 8.8 vCPU-minutes.", "Of these, the runs added for the analysis of the band edges (methods run: r²SCAN) used 7.2 vCPU-minutes.", "A calculation may also rest on runs that weren't added for it."]}}